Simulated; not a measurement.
{"formula": "Y6In2Ga", "space_group": "P-62m", "property": "electric field gradients and quadrupole couplings", "method": {"name": "r²SCAN", "program": "dft", "known_error": "In our tests on 74 crystals, none a known magnet or with a U, 83 quadrupole couplings lay typically 10% from the measured ones, but small ones can be far off, and in four salts with nearly degenerate d orbitals Fe's Mössbauer splittings were mostly 1.6 to 3 times too large."}, "notes": ["The gradients are for atoms at rest. Vzz is the tensor's principal value of largest size. A coupling is the size of eQVzz/h, for the isotope's tabulated quadrupole moment Q (Stone, IAEA, INDC(NDS)-0833, 2021). A site's number counts its element's sites in the structure's order.", "Spin–orbit coupling is left out, which can move the gradients at and beside In. In our tests it moved some heavy elements' by next to nothing, and Bi's in Bi₂Se₃ by over half.", "The gradients are those of the magnetic state, whose order, uneven filling of the orbitals or slight distortion can give a site a gradient or an asymmetry that the structure's symmetry forbids. Where it makes a site's atoms differ, the largest is given. An NQR line leaves out the hyperfine field of that order, which would split it.", "The remaining notes are on the crystal's structure and ground state.", "r²SCAN can give a metal moments that are too large, or that the real one lacks, and can choose the wrong order."], "caution": "Some of these results are doubtful; see the notes after them.", "structure": {"cell": {"a": 8.49, "c": 4.136}, "sites": [["Y", "3f", 0.2482, 0, 0], ["Y", "3g", 0.5985, 0, 0.5], ["In", "2c", "1/3", "2/3", 0], ["Ga", "1b", 0, 0, 0.5]], "relaxed_in": "r²SCAN", "starting_structure": "a calculated one from the Alexandria database"}, "values": {"sites": {"Y1": {"Vzz_1e21_V_per_m2": -3.78, "asymmetry": 0.04}, "Y2": {"Vzz_1e21_V_per_m2": 2.42, "asymmetry": 0.99}, "In": {"Vzz_1e21_V_per_m2": 15.9, "asymmetry": 0.0, "isotope": "115In", "quadrupole_coupling_size_MHz": 297, "highest_NQR_line_MHz": 49.5}, "Ga": {"Vzz_1e21_V_per_m2": -5.63, "asymmetry": 0.0, "Vzz_axis": "along c", "isotope": "69Ga", "quadrupole_coupling_size_MHz": 23.3, "highest_NQR_line_MHz": 11.6}}}, "ground_state": {"method": "r²SCAN", "program": "dft", "energy_above_hull_meV_per_atom": 0, "magnetic_order": "ferromagnetic"}, "notes_on_the_results": {"notes": ["By Löwdin's projections, Ga's p orbital along the axis of Vzz holds 0.95 electrons, and the two across it 0.96 each on average. These counts move charge from anions to cations, so they compare only between sites with like neighbours, and to about 0.03 electron. In our tests an imbalance of under 0.2 electron followed the gradient poorly.", "At Y1, Y2 and In, a coarser mesh of k-points may change the gradient by up to a quarter, or by 0.04 × 10²¹ V/m² where it is small.", "Where the asymmetry is near 1, Vzz's sign and axis say little."]}, "run_times": {"this_property": ["r²SCAN single point with electric field gradients, 2 runs (9 atoms, spin-polarised): 45 s (960 k-points) and 94 s (2,000 k-points) on 16 vCPUs (AMD EPYC).", "r²SCAN single point (9 atoms, 432 k-points, spin-polarised): 2.2 min on 4 vCPUs (AMD EPYC).", "Together these used 46 vCPU-minutes."]}}